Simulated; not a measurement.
{"formula": "RbNiI3", "space_group": "P6_3/mmc", "property": "magnetic ground state among collinear orders", "method": {"name": "r²SCAN+U+rVV10 (U = 2.4 eV on Ni)", "program": "dft", "known_error": "On oxides and halides with a U in our tests, it told rightly whether a magnet has a net moment or is an antiferromagnet in 158 of 184, missed measured ordered moments by 0.3 μB on average, and gave an order to 10 of 11 that really have none. Its competing phases and elements may have used any of our builds. Put on one zero, their energies agreed within 0.13 meV per atom in nine of ten, but about one magnetic run in fifty ended in another state."}, "notes": ["The moments are spins alone, and a site's is that within a sphere whose radius is about 0.4 of its atom's shortest bond.", "The values with spin–orbit coupling rest on a further run, with no atom moved and the spins started along c. All the others leave it out.", "In our tests on five chlorides and bromides, the gap in r²SCAN with a U was up to 1.5 eV too narrow.", "With spin–orbit coupling a gap in r²SCAN+U+rVV10 is usually too narrow, so it needn't be nearer the real one than the gap without."], "caution": "Some of these results are doubtful; see the notes after them.", "structure": {"cell": {"a": 7.868, "c": 6.669}, "sites": [["Rb", "2c", "1/3", "2/3", 0.25], ["Ni", "2a", 0, 0, 0], ["I", "6h", 0.8379, 0.6758, 0.25]], "relaxed_in": "r²SCAN+U+rVV10 (U = 2.4 eV on Ni)", "starting_structure": "a guess, made by putting other elements into another crystal's structure, and relaxing or resizing it with learned potentials"}, "values": {"magnetic_order": "antiferromagnetic", "kind_of_order_is_decided_in_this_method": true, "net_moment_μB_per_formula_unit": 0.0, "site_moments_μB": {"Ni": [1.53, -1.53]}, "with_spin_orbit": {"sizes_of_spin_moments_μB": {"Ni": 1.52}}, "without_it_on_the_same_k_points": {"sizes_of_spin_moments_μB": {"Ni": 1.53}}, "list_of_orders": [{"order": "the ground state's order (spins opposed in all of the Ni–Ni pairs at 3.34 Å and 2/3 at 7.89 Å)", "energy_meV_per_magnetic_atom": -16.8}, {"order": "spins opposed in half of the Ni–Ni pairs at 3.34 Å and 2/3 at 7.89 Å", "energy_meV_per_magnetic_atom": -11.9}, {"order": "spins opposed in all of the Ni–Ni pairs at 3.34 Å and none at 7.89 Å", "energy_meV_per_magnetic_atom": -11.2}, {"order": "spins opposed in none of the Ni–Ni pairs at 3.34 Å and 2/3 at 7.89 Å", "energy_meV_per_magnetic_atom": -7.8}, {"order": "parallel spins", "energy_meV_per_magnetic_atom": 0}]}, "ground_state": {"method": "r²SCAN+U+rVV10", "program": "dft", "energy_above_hull_meV_per_atom": 26}, "notes_on_the_results": {"notes": ["By their coarse meshes of k-points, the list's energies can be several meV off.", "Spins are opposed in all of the Ni–Ni pairs at 3.33 Å. The spins form alternating (102) layers, 3.0 Å apart.", "This is the lowest state found from seven collinear starts. The list's distances and energies, per Ni, are from rougher runs with fewer k-points, on the structure relaxed from parallel spins. With the two compared states relaxed and with the full k-points, this state lies 17.4 meV per Ni below parallel spins. The list leaves out further states, from −5.2 up.", "The ground state's band edges weren't searched for again with spin–orbit coupling, so its gap with that may be too wide."]}}